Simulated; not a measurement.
{"property": "core-level binding energies and their shifts (XPS)", "surface": "bare Rh(111)", "species": "SiBr4 (silicon tetrabromide), adsorbed whole. 3 of its Br are each bonded to 1 Rh of the surface.", "structure_from": "r²SCAN+rVV10 in our DFT code relaxed it, after a search with a learned potential. It's the lowest structure found in which the adsorbate stays whole, but the search also met a lower product of a reaction. In that functional it lies at -1.22 eV from the clean slab and the free adsorbate.", "series": ["Core levels after adsorption of the compounds SiX4 on bare Rh(111), changing the ligands", "Core levels after adsorption of SiBr4 on the close-packed faces of bare metals, changing the metal"], "slab": "The slab was cut from the bulk crystal, with 4 atomic layers. The lowest 2 are held at the bulk's places. Here its cell has 64 Rh, Si and 4 Br in all, on 0.99 nm², which makes 1.01 of the added species per nm².", "definition": "A binding energy is the energy that takes one electron out of that atom's core shell, with the other electrons relaxed and the nuclei held, as in the main line of an X-ray photoelectron spectrum (XPS). It counts from the Fermi level. For a shift from a gas, the clean face's work function is added. A shift is this line less the other, so that a positive one is a higher binding energy. Its initial-state part is the change in the depth of the shell's Kohn–Sham level without a hole, and its final-state part is the rest, which is negative where the hole is better screened. Satellites, multiplets and vibrations are left out.", "method": "Plane-wave PAW DFT in VASP 6.6.1, in r²SCAN, RPBE and PBEsol, all on that one structure, with a cutoff of 450 eV, real-space projectors, Gaussian smearing of 0.15 eV, a Γ-centred 3×3 mesh, and the Coulomb kernel cut off across the vacuum. The PAW files are Rh, Si_GW and Br_GW. Each energy is the difference of two self-consistent total energies, with and without the hole (ΔSCF). The hole is spherical and has no spin, and the rest of the core is frozen. The runs have no spin. The electron goes to the Fermi level. Our own classical correction, for a charge and its mirror image with the calculated dipole, takes out the repulsion of the hole's periodic images. Charges are Bader's, from critic2, and count the hole's own. They're only a rough guide to a shift, since a hole makes its atom's basin swell, and the border between two atoms of one element moves easily. So a species' gain of Bader electrons overstates what the hole draws from the slab, most of all where its atom is bonded to the surface. A bond here is a distance within about 0.4 Å of the sum of two covalent radii.", "scale": "The calculation gives only differences, so each functional is made to match one measured line of each element, which no shift depends on: Si 2p3/2 at 107.1 eV in SiH4 gas (our estimate from the 107.3 eV that Ozaki et al., 2016 give for Si 2p, which we take for the doublet's centre); Br 3d5/2 at 77.36 eV in HBr gas (as given by Beach, 1985); Rh 3d5/2 at 307.2 eV from the Fermi level in rhodium (as given by the X-Ray Data Booklet).", "known_errors": "Our lab check was on faces of metals, clean and with atoms or small molecules. r²SCAN missed 19 measured shifts of the substrate's own top atoms by 0.07 eV on average, or 20% of their mean size (RPBE by 0.06 eV and PBEsol by 0.06 eV), and by 0.1 at most, and had the right sign in 15 of the 15 of 0.2 eV or more. It missed 34 binding energies by 0.20 eV on average, or 0.05% (RPBE by 0.26 eV and PBEsol by 0.27 eV), and by 0.7 at most. In a change of those from one species or surface to another it missed by 0.29 eV, or 23% of the changes' mean size. That met our own marks. It had no case like this one, with such a species on this sort of substrate, so these values' errors may be larger. On the molecules by which we chose the PAW files, r²SCAN's shifts differed on average from those of all-electron PySCF, whose whole core relaxes, by 0.18 eV for Si (7%; 6 molecules; 0.11 eV in the final-state part alone) and 0.08 eV for Br (3%; 4 molecules; 0.01 eV in the final-state part alone). No all-electron calculation has tested the frozen core of Rh. In tests on Al, Cu or Ru, a line moved by 0.02 eV on average and 0.07 at most with the holes twice as far apart, at the same coverage (6 holes, in PBEsol); by 0.01 eV on average and 0.02 at most with a finer k-mesh (6 holes, in PBEsol); by 0.04 eV on average and 0.14 at most with a cutoff of 600 eV and exact projectors (6 holes, in r²SCAN). At the top of a tall species the holes' distance moved one by 0.11 eV. No thicker slab of a metal was tested. No shift of a surface species from a free molecule was checked against measurements, and such a one also has the error of the face's vacuum level. The lines are for this coverage, and include the field of the species in the other cells. In three PBEsol tests outside metals, a quarter of the coverage moved a line by 0.14 to 0.37 eV, or 14 to 27% of the species' change to the vacuum level. A line also depends on its structure: bonds 0.02 Å shorter moved one molecule's Hf 4f by 0.22 eV.", "substrate": {"about": "Its own lines are of a hole in a supercell of 64 atoms of the bulk crystal, at the slab's calculated lattice. The scales' crystals have lattices of their own, so even a pure metal's line can differ a little from the one that sets its scale.", "binding_energy_eV": {"Rh 3d5/2": {"r²SCAN": 307.22, "RPBE": 307.22, "PBEsol": 307.22}}, "clean_face's_work_function_eV": {"r²SCAN": 5.14, "RPBE": 4.97, "PBEsol": 5.29}, "work_function_with_the_species_in_r²SCAN_eV": 4.11}, "lines": [{"line": "Si 2p3/2", "atom": "Si1", "which_is": "Si in SiBr4, bonded to 4 Br", "atoms_like_it_with_itself": 1, "bond_lengths_ang": {"Br": [2.2, 2.24, 2.24, 2.24]}, "height_over_the_clean_face's_outermost_heavy_atom_ang": 3.5, "binding_energy_eV": {"r²SCAN": 102.18, "RPBE": 101.96, "PBEsol": 102.03}, "shifts": [{"from": "free SiBr4's Si bonded to 4 Br", "eV": {"r²SCAN": -2.34, "RPBE": -2.4, "PBEsol": -2.16}, "initial-state_part_in_r²SCAN_eV": 0.99, "final-state_part_in_r²SCAN_eV": -3.33}], "in_r²SCAN": {"bader_charge_without_and_with_the_hole_e": [2.41, 1.01], "species'_gain_of_bader_electrons_with_the_hole": 1.11, "correction_for_the_hole's_images_already_included_eV": 0.0}}, {"line": "Br 3d5/2", "atom": "Br2", "which_is": "Br in SiBr4, bonded to Si, and to Rh of the surface", "atoms_like_it_with_itself": 3, "bond_lengths_ang": {"Si": [2.24], "surface Rh": [2.64]}, "height_over_the_clean_face's_outermost_heavy_atom_ang": 2.7, "binding_energy_eV": {"r²SCAN": 70.3, "RPBE": 70.22, "PBEsol": 70.16}, "shifts": [{"from": "free SiBr4's Br bonded to Si", "eV": {"r²SCAN": -1.11, "RPBE": -1.25, "PBEsol": -1.08}, "initial-state_part_in_r²SCAN_eV": 1.63, "final-state_part_in_r²SCAN_eV": -2.74}], "in_r²SCAN": {"bader_charge_without_and_with_the_hole_e": [-0.57, -0.07], "species'_gain_of_bader_electrons_with_the_hole": 0.75, "correction_for_the_hole's_images_already_included_eV": 0.0}}, {"line": "Br 3d5/2", "atom": "Br3", "which_is": "Br in SiBr4, bonded to Si", "atoms_like_it_with_itself": 1, "bond_lengths_ang": {"Si": [2.2]}, "height_over_the_clean_face's_outermost_heavy_atom_ang": 5.7, "doubt": "The hole draws much of an electron from the slab, although it lies over 4 Å above the surface. That state may be weak in a spectrum, whose main line would then lie higher.", "binding_energy_eV": {"r²SCAN": 70.3, "RPBE": 70.18, "PBEsol": 70.12}, "shifts": [{"from": "free SiBr4's Br bonded to Si", "eV": {"r²SCAN": -1.11, "RPBE": -1.29, "PBEsol": -1.11}, "initial-state_part_in_r²SCAN_eV": 1.24, "final-state_part_in_r²SCAN_eV": -2.35}], "in_r²SCAN": {"bader_charge_without_and_with_the_hole_e": [-0.64, -0.06], "species'_gain_of_bader_electrons_with_the_hole": 0.93, "correction_for_the_hole's_images_already_included_eV": -0.07}}, {"line": "Rh 3d5/2", "atom": "Rh4", "which_is": "surface Rh bonded to 9 Rh, and to Br of the species", "atoms_like_it_with_itself": 3, "bond_lengths_ang": {"Rh": "2.67 to 2.73", "species Br": [2.64]}, "height_over_the_clean_face's_outermost_heavy_atom_ang": 0.1, "binding_energy_eV": {"r²SCAN": 306.85, "RPBE": 306.84, "PBEsol": 306.85}, "shifts": [{"from": "the substrate's own line", "eV": {"r²SCAN": -0.37, "RPBE": -0.38, "PBEsol": -0.37}, "initial-state_part_in_r²SCAN_eV": -0.43, "final-state_part_in_r²SCAN_eV": 0.06}], "in_r²SCAN": {"bader_charge_without_and_with_the_hole_e": [-0.01, -0.12], "correction_for_the_hole's_images_already_included_eV": 0.0}}], "agreement_of_the_functionals": {"shifts_whose_sign_they_agree_on": 4, "shifts_whose_sign_they_disagree_on": 0, "their_mean_span": "0.15 eV, or 12% of the shifts' mean size"}, "clean_face's_top_atoms'_binding_energies_in_r²SCAN_eV": ["Rh bonded to 9 Rh, 0.0 Å deep: 306.79", "Rh bonded to 12 Rh, 2.2 Å deep: 307.41"], "structure": {"about": "In Å, with z along the outward normal. The atoms with lines are numbered, and the rest of the species and the slab's nearest atoms follow.", "cell_ang": [[10.714, 0.0, 0.0], [-5.357, 9.279, 0.0], [0.0, 0.0, 23.0]], "atoms": ["Si1 0.00 0.00 0.00", "Br2 0.00 2.09 -0.80", "Br3 -0.01 0.00 2.20", "Rh4 1.39 -0.80 -3.39", "Br -1.81 -1.04 -0.80", "Br 1.81 -1.05 -0.80", "Rh -1.35 -0.80 -3.39", "Rh 0.02 1.57 -3.39", "Rh 0.02 -0.01 -5.54", "Rh 4.06 -0.78 -3.46", "Rh 2.71 -3.12 -3.46", "Rh 2.69 -0.01 -5.60", "Rh 1.36 -2.32 -5.60", "Rh 2.72 1.55 -3.47", "Rh 0.02 -3.13 -3.47", "Rh 6.69 -0.78 -3.46", "Rh 4.02 -5.40 -3.46", "Rh -3.99 -5.40 -3.46", "Rh -2.67 -3.12 -3.46"]}, "run_times": ["the ground state of a slab in VASP, in PBEsol and then RPBE and then r²SCAN (69 atoms): 1,709 s on 16 vCPUs (AMD EPYC).", "a core hole of a slab in VASP, in PBEsol and then RPBE and then r²SCAN, 4 runs (69 atoms): 1,824 to 3,691 s each on 16 vCPUs (AMD EPYC, Intel Xeon)."]}